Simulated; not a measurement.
{"title": "Selective deposition: binding and first reactions of Al(iBu)₃ [triisobutylaluminium] on amorphous SiO₂ with 4.1 OH per nm²", "notation": "A star marks what is bound to the surface. iBu is isobutyl.", "series": [{"series": "Selective deposition: Al(iBu)₃ [triisobutylaluminium] on each surface", "what_changes": "the surface"}, {"series": "Selective deposition: each precursor on amorphous SiO₂ with 4.1 OH per nm²", "what_changes": "the precursor"}], "method": {"slab": "The slab was cut from a glass that the learned potential PET-MAD-S 1.6 quenched from the melt, and that r²SCAN+rVV10 relaxed to zero stress. Its lower part is held, and the cut bonds there are capped with H or OH. That potential chose which silanols to condense, and annealed the top, and r²SCAN+rVV10 then chose among several forms. For this record DFT relaxed all but the 34 held atoms of the slab's 101 (Si₂₉H₁₂O₆₀), in a periodic cell of 12.05 by 12.04 Å at 91° (1.45 nm²) that is 32.5 Å high.", "dft": "Plane-wave PAW DFT, with a cutoff of 540 eV (around which the plane waves fade out), the Γ point alone, Gaussian smearing of 0.01 eV and a dipole correction. Each gas is one molecule in a box, at the same cutoff. Structures were converged on r²SCAN+rVV10's own forces, to 0.03 eV/Å unless a doubt says otherwise, by our optimiser, in which a learned potential only chooses the next point. Each energy is then a single point with a search for lower electronic states, magnetic ones included. The values in HSE06-D3(BJ), optB88-vdW, rev-vdW-DF2 and ωB97M-V are such single points on r²SCAN+rVV10's structures, and not those methods' own minima or saddles.", "search_for_poses": "Poses of the whole molecule were proposed by the learned potential PET-MAD-S 1.6.0 and another learned potential, from 240 starts and by brief heating. DFT relaxed 6 of the lowest. The bound state is the lowest that stayed whole, of those and of the reactions' own starts, and a lower one may exist.", "search_for_reactions": "The sorts of reaction were chosen by rule, from the molecule's groups and the face's sites. Each was searched with the potential PET-MAD (PET-MAD-S 1.6, learned from r²SCAN without spin), with D3(BJ) added, from many docked starts at a few sites of each kind and from the lowest poses, by climbing from half-made bonds and by driving them. A second search with a learned potential proposed further paths. DFT followed the likeliest paths of the likeliest sorts, going by their tops and by how firmly their products are held. A product is its own path's, and a lower one may lie at another site. A saddle has a negative curvature in DFT, and was followed down on both sides. No barrier was searched for between the gas, the bound state and a path's own start. A lower path, or another reaction altogether, may exist.", "warnings": "The optimiser's points go through the program's interface for dynamics, which can warn of a trajectory's energy whenever the search jumps to an unrelated structure. A real change of electronic state at a given structure shows against its single point, and is then listed as a doubt.", "states": "All of these are r²SCAN+rVV10's, unless a key names another method. An atom's number is its place in the cell, and a bonded neighbour is any atom within about 1.3 times the sum of the covalent radii, which at a saddle can be a mere contact. Energies count from the surface before the step, with any arriving gas far away. An imaginary wavenumber is from DFT's curvature along a direction that the optimiser's model gave, so its size is a lower limit. A slab's gap and edges are those of the whole thin slab at its k-points, surface states and underside included, so they aren't the material's own. Where a molecule has no bound empty level, its LUMO is a state of its box. The dipole is the whole cell's, and is positive where its positive end is on top. Lists of vibrations hold the other atoms still, and so can give a smaller imaginary one. Positions are those of the molecule and the atoms that hold it, with the vacuum along +z."}, "known_errors": ["This method's transition states missed our check against measurements: r²SCAN+rVV10 put 18 of 19, mostly of small molecules on silicon and metals, lower against the gas than experiments do, and was off by 0.38 eV on average (76% of their mean size, or 3.7 decades in a rate at 250 °C), and rev-vdW-DF2 by 0.30 eV (59%). A second check judged r²SCAN+rVV10's mean errors by pass marks that we fixed beforehand. Its measurements are mostly of small molecules, and its desorptions mostly of weakly bound ones, near 200 K. The 55 free-energy barriers to desorption from metals were 22% off, mostly too high, which passes, but is no better than guessing one value for all (rev-vdW-DF2 was 30% off, mostly too low, and misses). Without Au and Ag r²SCAN+rVV10's error is 32%, which would miss. The 31 on bare oxides and graphite were 18% off, which passes (rev-vdW-DF2 was 29% off, and misses). The 20 prefactors of desorption were 1.5 decades off, mostly too high, which only just passes, but is no better than guessing one value for all. The 16 free-energy barriers to a first reaction on metals were 26% off, mostly too low, which misses (rev-vdW-DF2 was 26% off, mostly too low, and misses). The 14 free-energy barriers to a layer's decomposition on metals were 51% off, mostly too high, which misses, and is no better than guessing one value for all (rev-vdW-DF2 was 50% off, and misses). The worst was four times too high, in a perfect layer that left its fragments no free site, and 3 more layers gave no value. The 10 chances that a precursor reacts at a collision were 4.2 decades off, too high in 8, which misses, and is no better than guessing one value for all (rev-vdW-DF2 was 4.0 decades off, too high in 8, and misses). About half of those references are our estimates from the dose that saturates a face, whereas the calculation is for its best site. The 12 chances that H₂ or CH₄ reacts at a collision with a metal were 1.6 decades off, too high in 12, which passes (rev-vdW-DF2 was 1.0 decades off, too high in 10, and passes). The 43 full layers' densities were 27% off, which misses. On metals the outcome was right for 42 of 43 molecules that react on heating, and 18 of 27 that leave whole, which misses. Another 5 of its slowest cases hadn't ended. No rate was checked for a precursor of Mo, Ru or Hf, on a native oxide, or for any precursor on a layer.", "In r²SCAN+rVV10, 39 bound states moved by 0.02 eV on average (1% of the binding), and by 0.2 eV at most. The tops of 34 fastest reactions moved by 0.11 eV (11% of the barrier): four were lower by 0.1 to 0.5 eV, and three were higher, the worst by 0.8 and 1.2 eV. Once a slower reaction's top fell by 0.5 eV, which made it the fastest. Both searches share their potentials and their rules for sites, so they can miss the same path.", "Outside the rates, energies are electronic ones, extrapolated to no smearing, with no zero-point, thermal or entropy terms and no spin–orbit coupling. They hold for this slab and coverage, and the slab's size wasn't varied for this case.", "The face is one ideal slab, without steps, defects or impurities other than any that its description names, and it carries one such molecule in each cell.", "These are calculated steps on ideal slabs, and no forecast of whether or where a film grows, even where the methods agree. A rule that we built on such steps called 22 of 50 published cases of selective deposition rightly (44%), where always saying “no selectivity” gets 25.", "The SiO₂ slab isn't in its lowest form. The values here count from the slab as it was prepared, unless they say otherwise."], "doubts": ["This is one patch of 1.5 nm² of one glass, whose sites differ from each other and from other patches'. It has strained small rings, and hollows about 5 Å deep."], "binding": {"value": {"quantity": "adsorption energy, which is negative where it binds. With its sign turned it's the barrier to desorption, if none lies in the way of adsorption", "eV": {"r²SCAN+rVV10": -1.5, "HSE06-D3(BJ)": -1.55, "optB88-vdW": -1.67, "rev-vdW-DF2": -1.31, "ωB97M-V": -1.51}, "agreement": "The slab's 5 methods with dispersion agree on the sign, and span 0.36 eV, or 24% of r²SCAN+rVV10's value."}, "relaxed_poses_above_the_lowest_in_r²SCAN+rVV10_eV": "0.00 (it reacted), 0.11, 0.11, 0.14, 0.17, 0.74. These are the relaxations' own energies, before any search for a lower magnetic state.", "held_by": "1 bond between its Al and the face's O", "shortest_distances_Å": {"its Al to the face's O": 1.99}, "states": {"the surface alone": {"bonded_neighbours_Å": {"Si74": "O98 1.59, O77 1.61, O78 1.64, O63 1.65", "O98": "H99 0.98, Si74 1.59"}, "bader_charges_e": {"Si74": 3.35, "O98": -1.49}, "gap_eV": {"r²SCAN+rVV10": 6.22, "HSE06-D3(BJ)": 7.34}, "band_edges_from_the_vacuum_eV": {"r²SCAN+rVV10": {"highest_filled": -8.15, "lowest_empty": -1.93}, "HSE06-D3(BJ)": {"highest_filled": -9.09, "lowest_empty": -1.75}}, "dipole_e_Å": -0.49}, "the free molecule": {"bonded_neighbours_Å": {"Al102": "C119 1.96, C106 1.97, C132 1.97"}, "bader_charges_e": {"Al102": 2.32}, "homo_lumo_gap_eV": {"r²SCAN+rVV10": 5.08, "HSE06-D3(BJ)": 5.8}}, "the bound molecule": {"bonded_neighbours_Å": {"Si74": "O77 1.60, O78 1.62, O98 1.63, O63 1.63", "O98": "H99 1.01, Si74 1.63, Al102 1.99", "Al102": "O98 1.99, C119 1.99, C106 1.99, C132 1.99"}, "bader_charges_e": {"Si74": 3.35, "O98": -1.57, "Al102": 2.4, "sum over the atoms from the gas": 0.05}, "gap_eV": {"r²SCAN+rVV10": 3.19, "HSE06-D3(BJ)": 4.0}, "dipole_e_Å": -0.9}}, "vibrations": {"method": "r²SCAN+rVV10, harmonic, with imaginary wavenumbers written as negative", "moving_atoms": "C12H28AlO", "zero_point_energy_less_the_reactants_eV": 0.03, "wavenumbers_per_cm": [3091, 3086, 3080, 3079, 3070, 3068, 3066, 3065, 3062, 3056, 3044, 3037, 3000, 2999, 2998, 2996, 2995, 2988, 2979, 2977, 2974, 2974, 2963, 2956, 2947, 2944, 2935, 2902, 1500, 1497, 1495, 1495, 1492, 1486, 1483, 1483, 1478, 1474, 1474, 1467, 1434, 1430, 1430, 1399, 1394, 1386, 1380, 1370, 1365, 1348, 1347, 1344, 1342, 1340, 1337, 1236, 1227, 1226, 1223, 1202, 1194, 1187, 1182, 1179, 1177, 1078, 1070, 1069, 1024, 1022, 1015, 981, 963, 961, 954, 951, 946, 945, 918, 917, 913, 826, 823, 818, 765, 697, 678, 661, 616, 603, 578, 466, 432, 422, 414, 399, 394, 387, 361, 346, 299, 286, 285, 280, 265, 257, 253, 246, 241, 216, 171, 149, 136, 110, 108, 79, 77, 69, 63, 56, 47, 41, 33, 26, 18, 8]}, "positions_Å": "O63 7.11 2.79 13.48; Si74 7.35 1.86 14.79; O77 6.20 0.74 14.91; O78 8.74 1.02 14.80; O98 7.22 2.84 16.09; H99 7.61 3.75 15.94; Al102 6.02 2.78 17.67; C103 8.92 1.09 18.57; C104 7.71 0.26 18.14; C105 7.77 -1.13 18.79; C106 6.39 0.98 18.44; H107 9.86 0.52 18.47; H108 9.00 2.02 18.01; H109 8.85 1.36 19.63; H110 7.79 0.10 17.06; H111 6.92 -1.74 18.47; H112 7.72 -1.04 19.88; H113 8.69 -1.66 18.54; H114 6.29 1.06 19.53; H115 5.57 0.32 18.14; C116 4.88 4.83 20.13; C117 6.39 4.64 20.00; C118 7.11 5.85 20.59; C119 6.79 4.39 18.54; H120 4.33 3.95 19.76; H121 4.58 4.99 21.17; H122 4.55 5.69 19.55; H123 6.67 3.76 20.60; H124 6.83 6.02 21.64; H125 8.19 5.72 20.55; H126 6.86 6.75 20.02; H127 7.89 4.33 18.50; H128 6.54 5.29 17.96; C129 4.46 4.70 15.12; C130 3.71 4.30 16.39; C131 2.20 4.34 16.14; C132 4.18 2.94 16.91; H133 4.10 5.66 14.73; H134 5.53 4.80 15.31; H135 4.32 3.94 14.34; H136 3.93 5.06 17.16; H137 1.65 4.09 17.06; H138 1.90 5.34 15.80; H139 1.92 3.61 15.37; H140 3.50 2.61 17.72; H141 4.04 2.19 16.12"}, "reactions": [{"sort": "exchange of its iBu with the face's O–H", "equation": "O–H* + Al(iBu)₃ → O–Al(iBu)₂* + isobutane", "reacting_bonds": {"where_the_path's_search_began": "at an OH bonded to one Si, with the proton of a neighbour, an OH bonded to one Si", "bonds_to_form": ["H99–C132", "Al102–O96"], "bonds_to_break": ["O98–H99", "Al102–C132"], "pairs_that_the_search_drew_together": ["H97–O98"], "bonds_free_to_break_or_stay": ["O96–H97"]}, "outcome": "One saddle was found on the path. The product has a lower form, which a learned potential found and DFT relaxed, and the way to it wasn't calculated.", "reference": "Its energies count from another form of the surface, 0.02 eV below the prepared one in r²SCAN+rVV10, unlike the binding's. A barrier from the bound molecule, and the rates, take each state from its own form of the surface, and the plain difference of the two states' energies is 0.02 eV smaller.", "values": [{"quantity": "barrier, from the bound molecule to the highest saddle", "eV": {"r²SCAN+rVV10": 0.38, "HSE06-D3(BJ)": 0.45, "optB88-vdW": 0.44, "rev-vdW-DF2": 0.38, "ωB97M-V": 0.57}, "agreement": "The slab's 5 methods with dispersion span 0.19 eV, or 50% of r²SCAN+rVV10's value."}, {"quantity": "energy of the highest saddle, from the reactants apart", "eV": {"r²SCAN+rVV10": -1.11, "HSE06-D3(BJ)": -1.1, "optB88-vdW": -1.23, "rev-vdW-DF2": -0.93, "ωB97M-V": -0.94}, "agreement": "The slab's 5 methods with dispersion agree on the sign, and span 0.30 eV, or 27% of r²SCAN+rVV10's value."}, {"quantity": "reaction energy with all the products on the surface, from the reactants apart", "eV": {"r²SCAN+rVV10": -2.98, "HSE06-D3(BJ)": -3.06, "optB88-vdW": -3.2, "rev-vdW-DF2": -2.83, "ωB97M-V": -2.97}, "agreement": "The slab's 5 methods with dispersion agree on the sign, and span 0.37 eV, or 12% of r²SCAN+rVV10's value."}, {"quantity": "reaction energy with the by-product in the gas, from the reactants apart", "eV": {"r²SCAN+rVV10": -2.65, "HSE06-D3(BJ)": -2.7, "optB88-vdW": -2.78, "rev-vdW-DF2": -2.52, "ωB97M-V": -2.64}, "agreement": "The slab's 5 methods with dispersion agree on the sign, and span 0.26 eV, or 10% of r²SCAN+rVV10's value."}, {"quantity": "the same, with the product in its settled form", "eV": {"r²SCAN+rVV10": -2.78, "HSE06-D3(BJ)": -2.82, "optB88-vdW": -2.92, "rev-vdW-DF2": -2.63, "ωB97M-V": -2.76}, "agreement": "The slab's 5 methods with dispersion agree on the sign, and span 0.29 eV, or 10% of r²SCAN+rVV10's value."}, {"quantity": "desorption energy of the by-product, which includes the surface's relaxation afterwards, with no barrier searched for", "eV": {"r²SCAN+rVV10": 0.32, "HSE06-D3(BJ)": 0.36, "optB88-vdW": 0.43, "rev-vdW-DF2": 0.31, "ωB97M-V": 0.34}, "agreement": "The slab's 5 methods with dispersion agree on the sign, and span 0.12 eV, or 38% of r²SCAN+rVV10's value."}], "states": [{"state": "the path's start", "is": "a minimum", "energy_eV": -1.2, "lengths_Å": {"H99–C132": 2.12, "Al102–O96": 1.98, "O98–H99": 0.97, "Al102–C132": 2.02, "H97–O98": 1.55, "O96–H97": 1.0}, "bonded_neighbours_Å": {"O96": "H97 1.00, Si72 1.64, Al102 1.98", "H97": "O96 1.00", "O98": "H99 0.97, Si74 1.61", "H99": "O98 0.97", "Al102": "C106 1.98, C119 1.99, C132 2.02, O96 1.98", "C132": "H141 1.10, H140 1.11, C130 1.54, Al102 2.02"}, "bader_charges_e": {"O96": -1.57, "H97": 0.67, "O98": -1.48, "H99": 0.65, "Al102": 2.4, "C132": -0.65, "sum over the atoms from the gas": 0.07}, "gap_eV": {"r²SCAN+rVV10": 3.39, "HSE06-D3(BJ)": 4.2}, "dipole_e_Å": -0.77}, {"state": "the saddle", "is": "a saddle", "energy_eV": -1.11, "lengths_Å": {"H99–C132": 1.51, "Al102–O96": 1.93, "O98–H99": 1.12, "Al102–C132": 2.11, "H97–O98": 1.45, "O96–H97": 1.03}, "angles_deg": {"O98–H99–C132": 170, "Al102–C132–H99": 75, "C132–Al102–O96": 105, "H97–O96–Al102": 103}, "imaginary_wavenumber_per_cm": 615, "bonded_neighbours_Å": {"O96": "H97 1.03, Si72 1.64, Al102 1.93", "H97": "O96 1.03", "O98": "H99 1.12, Si74 1.58", "H99": "O98 1.12", "Al102": "O96 1.93, C106 1.97, C119 1.98, C132 2.11", "C132": "H140 1.10, H141 1.11, C130 1.54, Al102 2.11"}, "bader_charges_e": {"O96": -1.58, "H97": 0.67, "O98": -1.51, "H99": 0.56, "Al102": 2.41, "C132": -0.66}, "gap_eV": {"r²SCAN+rVV10": 3.92, "HSE06-D3(BJ)": 4.73}, "dipole_e_Å": -0.47}, {"state": "the path's end", "is": "a minimum", "energy_eV": -2.98, "lengths_Å": {"H99–C132": 1.09, "Al102–O96": 1.84, "O98–H99": 2.7, "Al102–C132": 4.91, "H97–O98": 0.99, "O96–H97": 1.59}, "bonded_neighbours_Å": {"O96": "Si72 1.60, Al102 1.84", "H97": "O98 0.99", "O98": "H97 0.99, Si74 1.59", "H99": "C132 1.09", "Al102": "O96 1.84, O94 1.97, C106 1.96, C119 1.96, Si72 2.61", "C132": "H99 1.09, H141 1.09, H140 1.09, C130 1.53"}, "bader_charges_e": {"O96": -1.65, "H97": 0.67, "O98": -1.51, "H99": 0.0, "Al102": 2.43, "C132": 0.03}, "gap_eV": {"r²SCAN+rVV10": 4.02, "HSE06-D3(BJ)": 4.85}, "dipole_e_Å": -0.59, "other_bonds_since_the_reactants": "Si72–Al102 and O94–Al102 formed"}, {"state": "the surface after the step", "is": "a minimum", "lengths_Å": {"Al102–O96": 1.84, "H97–O98": 0.99, "O96–H97": 1.6}, "bonded_neighbours_Å": {"O96": "Si72 1.59, Al102 1.84", "H97": "O98 0.99", "O98": "H97 0.99, Si74 1.59", "Al102": "O96 1.84, O94 1.98, C106 1.96, C119 1.96, Si72 2.61"}, "bader_charges_e": {"O96": -1.65, "H97": 0.67, "O98": -1.51, "Al102": 2.43}, "gap_eV": {"r²SCAN+rVV10": 3.98, "HSE06-D3(BJ)": 4.8}, "band_edges_from_the_vacuum_eV": {"r²SCAN+rVV10": {"highest_filled": -6.04, "lowest_empty": -2.07}, "HSE06-D3(BJ)": {"highest_filled": -6.64, "lowest_empty": -1.84}}, "dipole_e_Å": -0.63, "other_bonds_since_the_reactants": "Si72–Al102 and O94–Al102 formed"}, {"state": "the leaving gas", "is": "a molecule of C₄H₁₀", "lengths_Å": {"H99–C132": 1.09}, "bonded_neighbours_Å": {"H99": "C132 1.09", "C132": "H99 1.09, H141 1.09, H140 1.09, C130 1.53"}, "bader_charges_e": {"H99": -0.02, "C132": 0.04}, "homo_lumo_gap_eV": {"r²SCAN+rVV10": 7.76, "HSE06-D3(BJ)": 8.13}}, {"state": "the settled product", "bonded_neighbours_Å": {"O96": "Si72 1.60, Al102 1.84", "H97": "O98 0.99", "O98": "H97 0.99, Si74 1.59", "Al102": "O96 1.84, O94 1.97, C106 1.95, C119 1.96, Si72 2.61"}, "bader_charges_e": {"O96": -1.65, "H97": 0.67, "O98": -1.51, "Al102": 2.44}, "gap_eV": {"r²SCAN+rVV10": 3.95, "HSE06-D3(BJ)": 4.78}, "dipole_e_Å": -0.59}], "vibrations_at_its_top": {"method": "r²SCAN+rVV10, harmonic, with imaginary wavenumbers written as negative", "moving_atoms": "C12H29AlO", "zero_point_energy_less_the_reactants_eV": -0.06, "wavenumbers_per_cm": [3121, 3086, 3084, 3083, 3082, 3079, 3077, 3072, 3069, 3065, 3065, 3047, 3012, 3010, 3005, 3004, 3003, 3000, 2989, 2989, 2973, 2968, 2964, 2960, 2959, 2946, 2923, 2598, 1639, 1502, 1498, 1497, 1496, 1495, 1491, 1485, 1483, 1480, 1478, 1475, 1473, 1435, 1428, 1411, 1402, 1401, 1395, 1386, 1381, 1372, 1356, 1350, 1347, 1345, 1342, 1337, 1240, 1233, 1229, 1225, 1205, 1200, 1187, 1182, 1178, 1176, 1162, 1085, 1076, 1046, 1032, 1022, 997, 970, 965, 963, 957, 955, 949, 936, 926, 917, 878, 848, 829, 825, 816, 770, 692, 670, 641, 602, 552, 507, 450, 431, 423, 414, 397, 393, 367, 364, 325, 297, 284, 277, 266, 262, 257, 251, 242, 236, 204, 192, 145, 142, 113, 96, 88, 84, 74, 56, 56, 46, 44, 33, 22, 12, -588]}, "positions_Å": {"the saddle": "Si72 8.18 6.58 14.77; Si74 7.42 1.89 14.81; O96 7.82 5.36 15.81; H97 7.85 4.36 15.60; O98 7.59 2.97 15.96; H99 7.38 3.28 17.02; Al102 6.81 5.42 17.45; C103 8.20 8.11 20.61; C104 7.43 6.95 19.98; C105 5.95 7.05 20.34; C106 7.63 6.90 18.46; H107 8.08 8.13 21.70; H108 9.26 8.04 20.39; H109 7.84 9.06 20.22; H110 7.81 6.02 20.42; H111 5.38 6.20 19.97; H112 5.51 7.95 19.89; H113 5.80 7.11 21.42; H114 8.70 6.93 18.24; H115 7.24 7.84 18.03; C116 4.64 4.89 14.57; C117 4.24 4.48 15.99; C118 2.71 4.48 16.11; C119 4.88 5.41 17.05; H120 5.72 4.84 14.42; H121 4.17 4.25 13.83; H122 4.32 5.92 14.38; H123 4.59 3.45 16.16; H124 2.26 3.82 15.36; H125 2.40 4.15 17.10; H126 2.35 5.50 15.95; H127 4.39 5.21 18.01; H128 4.59 6.44 16.81; C129 8.78 3.03 20.48; C130 8.78 3.63 19.07; C131 9.75 2.85 18.17; C132 7.36 3.67 18.48; H133 9.78 3.04 20.92; H134 8.11 3.59 21.14; H135 8.43 2.00 20.45; H136 9.15 4.65 19.13; H137 9.86 3.34 17.20; H138 10.73 2.79 18.64; H139 9.38 1.83 18.02; H140 6.94 2.65 18.50; H141 6.70 4.16 19.23", "the surface after the step": "Si72 8.19 6.42 14.74; Si74 7.44 1.87 14.86; O94 7.18 7.64 15.29; O96 7.67 5.38 15.82; H97 7.62 3.79 16.02; O98 7.56 2.81 16.14; Al102 6.57 6.50 16.78; C103 8.20 7.20 20.76; C104 7.13 6.78 19.75; C105 5.76 7.29 20.19; C106 7.47 7.28 18.33; H107 7.96 6.84 21.76; H108 9.18 6.81 20.48; H109 8.27 8.29 20.80; H110 7.10 5.68 19.74; H111 4.97 7.00 19.50; H112 5.77 8.38 20.25; H113 5.50 6.91 21.18; H114 8.54 7.13 18.15; H115 7.34 8.38 18.32; C116 4.61 4.93 14.37; C117 4.26 4.77 15.85; C118 2.76 4.50 16.00; C119 4.67 6.01 16.66; H120 5.68 5.01 14.22; H121 4.25 4.08 13.78; H122 4.14 5.83 13.97; H123 4.80 3.90 16.23; H124 2.44 3.63 15.42; H125 2.50 4.33 17.05; H126 2.21 5.38 15.65; H127 4.30 5.89 17.69; H128 4.12 6.88 16.27"}}, {"sort": "a reaction in which the face's Si–O bond parts", "equation": "Al(iBu)₃ → AlC₈H₁₈* + C₄H₉*", "reacting_bonds": {"where_the_path's_search_began": "as in a pose that reacted while it was relaxed", "bonds_to_form": ["C119–Si75"], "bonds_to_break": ["Si75–O80"], "pairs_that_the_search_drew_together": ["Al102–O80"], "bonds_free_to_break_or_stay": ["Al102–C119"]}, "outcome": "One saddle was found on the path. The product has a lower form, which a learned potential found and DFT relaxed, and the way to it wasn't calculated. The reaction energy is that form's.", "values": [{"quantity": "barrier, from the bound molecule to the highest saddle", "eV": {"r²SCAN+rVV10": 1.25, "HSE06-D3(BJ)": 1.24, "optB88-vdW": 1.23, "rev-vdW-DF2": 1.19, "ωB97M-V": 1.26}, "agreement": "The slab's 5 methods with dispersion span 0.07 eV, or 6% of r²SCAN+rVV10's value."}, {"quantity": "energy of the highest saddle, from the reactants apart", "eV": {"r²SCAN+rVV10": -0.25, "HSE06-D3(BJ)": -0.31, "optB88-vdW": -0.44, "rev-vdW-DF2": -0.11, "ωB97M-V": -0.25}, "agreement": "The slab's 5 methods with dispersion agree on the sign, and span 0.33 eV, or 132% of r²SCAN+rVV10's value."}, {"quantity": "reaction energy with all the products on the surface, from the reactants apart", "eV": {"r²SCAN+rVV10": -1.97, "HSE06-D3(BJ)": -2.05, "optB88-vdW": -2.28, "rev-vdW-DF2": -1.83, "ωB97M-V": -2.03}, "agreement": "The slab's 5 methods with dispersion agree on the sign, and span 0.45 eV, or 23% of r²SCAN+rVV10's value."}], "states": [{"state": "the saddle", "is": "a saddle", "energy_eV": -0.25, "lengths_Å": {"C119–Si75": 2.4, "Si75–O80": 1.78, "Al102–O80": 1.89, "Al102–C119": 2.1}, "angles_deg": {"O80–Si75–C119": 80, "Al102–C119–Si75": 74}, "imaginary_wavenumber_per_cm": 110, "bonded_neighbours_Å": {"Si75": "O73 1.63, O64 1.64, O89 1.69, O80 1.78, C119 2.40", "O80": "Si79 1.65, Si75 1.78, Al102 1.89", "Al102": "O80 1.89, C132 1.96, C106 1.97, C119 2.10", "C119": "H127 1.09, H128 1.10, C117 1.56, Al102 2.10, Si75 2.40"}, "bader_charges_e": {"Si75": 3.25, "O80": -1.75, "Al102": 2.4, "C119": -0.76, "sum over the atoms from the gas": 0.21}, "gap_eV": {"r²SCAN+rVV10": 4.07, "HSE06-D3(BJ)": 4.89}, "dipole_e_Å": -0.34}, {"state": "the settled product", "bonded_neighbours_Å": {"Si75": "O73 1.63, O64 1.64, O89 1.65, C119 1.84", "O80": "Si79 1.60, Al102 1.73", "Al102": "O80 1.73, C132 1.95, C106 1.95", "C119": "H128 1.09, H127 1.10, C117 1.54, Si75 1.84"}, "bader_charges_e": {"Si75": 3.25, "O80": -1.7, "Al102": 2.39, "C119": -0.77}, "gap_eV": {"r²SCAN+rVV10": 4.47, "HSE06-D3(BJ)": 5.29}, "dipole_e_Å": -0.19}]}], "rates": {"about": "Rates are by transition-state theory, from each named method's energies on r²SCAN+rVV10's structures, with a value for each temperature. The spread is the range of the methods' logarithms. rev-vdW-DF2 and optB88-vdW are close kin, so their agreement shows little. Gases are ideal, with their translation, rigid rotation, symmetry number and spin. Calculated vibrations are r²SCAN+rVV10's harmonic ones, of the whole molecule and of the surface's light atoms that it engages. A small imaginary one counts as real, and any under 50 cm⁻¹ is raised to that. Estimated vibrations come from a rule of ours, which turns a gas's rigid motions into soft vibrations and is fitted to calculated ones, so their prefactors are only typical ones. On 919 calculated states, most of them outside that fit, it misses the free energy's thermal part by 12% on average (about 13-fold in a rate at 280 °C), and by far more with bulky ligands, so it's shifted to match a like calculated state where there is one. Every site is taken to cover 0.2 nm², to match the calculated one, to ignore its neighbours and to trap each molecule that strikes it while it's empty. Desorption follows from that by detailed balance. “At once” marks a constant over kT/h, about 10¹³ s⁻¹, where this theory fails and no spread is given. A reaction's rate is how fast an unreacted site is converted for good, if that were its only reaction. A product can fall back until its by-product leaves, or until a further step uses it up, which is assumed to take a second. Only the time that a site spends unreacted is counted, so a rate can exceed that step's. The rate includes the wait for a molecule, so it can't exceed the collisions, and methods that all reach that limit may still differ on the barrier. Tunnelling, other conformers and a weakly bound molecule's free gliding are left out, so the spread isn't the whole error. These are single steps on an ideal face, and not rates of growth.", "celsius": [150, 250, 350, 450], "gas_pressure_Pa": 10, "log10_collisions_with_a_site_per_second": [4.3, 4.2, 4.2, 4.1], "the_whole_molecule": {"vibrations": "calculated", "entropy_of_adsorption_J_per_mol_K_at_250_C_and_1_bar": -220, "desorption": {"log10_prefactor_per_second_at_250_C": 19.5, "arrhenius_activation_energy_eV_at_250_C": {"r²SCAN+rVV10": 1.41, "rev-vdW-DF2": 1.22, "optB88-vdW": 1.58, "HSE06-D3(BJ)": 1.46, "ωB97M-V": 1.43}, "log10_rate_constant_per_second": {"r²SCAN+rVV10": [2.7, 5.9, 8.1, 9.6], "rev-vdW-DF2": [4.9, 7.7, 9.6, 10.9], "optB88-vdW": [0.6, 4.2, 6.7, 8.4], "HSE06-D3(BJ)": [2.0, 5.4, 7.6, 9.2], "ωB97M-V": [2.5, 5.8, 7.9, 9.5], "spread": [4.3, 3.5, 2.9, 2.5]}}, "log10_share_of_sites_taken_if_it_did_not_react": {"r²SCAN+rVV10": [0.0, -1.7, -3.9, -5.5], "rev-vdW-DF2": [-0.8, -3.5, -5.4, -6.8], "optB88-vdW": [0.0, -0.3, -2.5, -4.3], "HSE06-D3(BJ)": [0.0, -1.2, -3.4, -5.1], "ωB97M-V": [0.0, -1.6, -3.8, -5.4], "spread": [0.8, 3.2, 2.9, 2.5]}}, "reactions": [{"equation": "O–H* + Al(iBu)₃ → O–Al(iBu)₂* + isobutane", "vibrations": "calculated", "over_its_transition_state_from_the_bound_molecule": {"log10_prefactor_per_second_at_250_C": 11.7, "arrhenius_activation_energy_eV_at_250_C": {"r²SCAN+rVV10": 0.28, "rev-vdW-DF2": 0.27, "optB88-vdW": 0.33, "HSE06-D3(BJ)": 0.34, "ωB97M-V": 0.46}, "log10_rate_constant_per_second": {"r²SCAN+rVV10": [8.4, 9.1, 9.5, 9.8], "rev-vdW-DF2": [8.4, 9.1, 9.5, 9.8], "optB88-vdW": [7.8, 8.5, 9.0, 9.4], "HSE06-D3(BJ)": [7.6, 8.4, 8.9, 9.3], "ωB97M-V": [6.2, 7.2, 8.0, 8.5], "spread": [2.2, 1.9, 1.5, 1.3]}}, "log10_reverse_rate_constant_per_second": {"r²SCAN+rVV10": [-8.6, -4.7, -2.1, -0.1], "rev-vdW-DF2": [-9.0, -5.0, -2.3, -0.4], "optB88-vdW": [-9.9, -5.7, -2.9, -0.9], "HSE06-D3(BJ)": [-9.7, -5.6, -2.8, -0.8], "ωB97M-V": [-10.6, -6.3, -3.4, -1.3], "spread": [2.0, 1.6, 1.3, 1.2]}, "desorption_of_its_by_product": {"log10_rate_constant_per_second": {"r²SCAN+rVV10": [12.7, "at once", "at once", "at once"], "rev-vdW-DF2": [12.9, "at once", "at once", "at once"], "optB88-vdW": [11.5, 12.2, 12.7, 13.0], "HSE06-D3(BJ)": [12.3, 12.9, "at once", "at once"], "ωB97M-V": [12.5, "at once", "at once", "at once"], "spread": [1.4, null, null, null]}}, "log10_chance_that_a_colliding_molecule_reacts_before_it_leaves": {"r²SCAN+rVV10": [0.0, 0.0, 0.0, -0.2], "rev-vdW-DF2": [0.0, 0.0, -0.4, -1.2], "optB88-vdW": [0.0, 0.0, 0.0, 0.0], "HSE06-D3(BJ)": [0.0, 0.0, 0.0, -0.3], "ωB97M-V": [0.0, 0.0, -0.3, -1.1], "spread": [0.0, 0.0, 0.4, 1.2]}, "log10_rate_per_site_per_second_if_it_were_the_only_reaction": {"r²SCAN+rVV10": [4.3, 4.2, 4.2, 3.9], "rev-vdW-DF2": [4.3, 4.2, 3.8, 3.0], "optB88-vdW": [4.3, 4.2, 4.2, 4.1], "HSE06-D3(BJ)": [4.3, 4.2, 4.2, 3.9], "ωB97M-V": [4.3, 4.2, 3.9, 3.1], "spread": [0.0, 0.0, 0.4, 1.1]}}, {"equation": "Al(iBu)₃ → AlC₈H₁₈* + C₄H₉*", "note": "By r²SCAN+rVV10 at 450 °C its product mostly falls back, so its rate rests on the assumed further step, and would be higher if that is quicker.", "vibrations": "calculated and estimated", "over_its_transition_state_from_the_bound_molecule": {"log10_prefactor_per_second_at_250_C": 11.7, "log10_rate_constant_per_second": {"r²SCAN+rVV10": [-2.6, 0.2, 2.0, 3.4], "rev-vdW-DF2": [-1.9, 0.7, 2.5, 3.8], "optB88-vdW": [-2.4, 0.3, 2.2, 3.5], "HSE06-D3(BJ)": [-2.4, 0.3, 2.1, 3.4], "ωB97M-V": [-2.7, 0.1, 1.9, 3.3], "spread": [0.8, 0.6, 0.6, 0.5]}}, "log10_rate_per_site_per_second_if_it_were_the_only_reaction": {"r²SCAN+rVV10": [-2.6, -1.5, -1.9, -2.9], "rev-vdW-DF2": [-2.6, -2.8, -3.0, -3.9], "optB88-vdW": [-2.4, 0.0, -0.3, -1.1], "HSE06-D3(BJ)": [-2.5, -0.9, -1.4, -2.4], "ωB97M-V": [-2.7, -1.5, -1.9, -2.6], "spread": [0.3, 2.8, 2.7, 2.8]}}]}, "run_times": ["placing of the adsorbate's starts, by geometry alone: 10 s on 4 vCPUs (Intel Xeon).", "relaxations with a learned potential, and not DFT, 2 runs (141 atoms): 2 to 66 s each on one shared H100.", "anneals by molecular dynamics, and relaxations with a learned potential, and not DFT, 3 runs (127 to 141 atoms): 28 to 73 s each on one shared H100.", "search for poses with the learned potential PET-MAD-S 1.6.0 and D3 (141 atoms): 1,385 s on 16 vCPUs (Intel Xeon).", "r²SCAN+rVV10 relaxation, with the learned potential PET-MAD choosing the steps, 13 runs (101 to 141 atoms): 36 to 375 s each on 16 vCPUs (AMD EPYC, Intel Xeon).", "r²SCAN+rVV10 single point, with a search for lower electronic states, 14 runs (101 to 141 atoms): 47 to 234 s each on 16 vCPUs (AMD EPYC, Intel Xeon).", "r²SCAN+rVV10 relaxation of a molecule in the DFT code, with the learned potential PET-MAD choosing the steps (40 atoms): 52 s on 16 vCPUs (AMD EPYC).", "r²SCAN+rVV10 single point of a molecule in the DFT code, with a search for lower electronic states (40 atoms): 102 s on 16 vCPUs (Intel Xeon).", "search for the step's paths with the learned potential PET-MAD and D3(BJ) (141 atoms): 4,471 s on 16 vCPUs (AMD EPYC).", "first guesses at the step's saddles with the learned potential PET-MAD and D3(BJ) (141 atoms): 580 s on 16 vCPUs (AMD EPYC).", "searches for saddles and their ends with a learned potential, and not DFT, 3 runs (141 atoms): 54 to 258 s each on one shared H100.", "turning groups about their bonds, with no energies: 4 s on 4 vCPUs (AMD EPYC).", "checks of the proposed structures with the learned potential PET-MAD and D3(BJ) (141 atoms): 483 s on 8 vCPUs (AMD EPYC).", "r²SCAN+rVV10 search for saddles and their ends in the DFT code, with the learned potential PET-MAD choosing the steps, 2 runs (141 atoms): 984 to 2,686 s each on 32 vCPUs (AMD EPYC, Intel Xeon).", "r²SCAN+rVV10 relaxation of a molecule in the DFT code, with the learned potential PET-MAD choosing the steps (14 atoms): 52 s on 8 vCPUs (Intel Xeon).", "r²SCAN+rVV10 single point of a molecule in the DFT code, with a search for lower electronic states (14 atoms): 81 s on 8 vCPUs (Intel Xeon).", "rev-vdW-DF2 single point, with a search for lower electronic states, 5 runs (101 to 141 atoms): 30 to 167 s each on 16 vCPUs (AMD EPYC, Intel Xeon).", "optB88-vdW single point, with a search for lower electronic states, 5 runs (101 to 141 atoms): 29 to 181 s each on 16 vCPUs (AMD EPYC, Intel Xeon).", "HSE06-D3(BJ) single point, with a search for lower electronic states, 4 runs (101 to 141 atoms): 217 to 734 s each on 16 vCPUs (AMD EPYC, Intel Xeon).", "ωB97M-V single point, with a search for lower electronic states, 4 runs (101 to 141 atoms): 500 to 2,073 s each on 16 vCPUs (AMD EPYC, Intel Xeon).", "rev-vdW-DF2 single point of a molecule in the DFT code, with a search for lower electronic states (40 atoms): 29 s on 16 vCPUs (AMD EPYC).", "optB88-vdW single point of a molecule in the DFT code, with a search for lower electronic states (40 atoms): 38 s on 16 vCPUs (AMD EPYC).", "HSE06-D3(BJ) single point of a molecule in the DFT code, with a search for lower electronic states (40 atoms): 51 s on 16 vCPUs (AMD EPYC).", "ωB97M-V single point of a molecule in the DFT code, with a search for lower electronic states (40 atoms): 415 s on 16 vCPUs (Intel Xeon).", "rev-vdW-DF2 single point of a molecule in the DFT code, with a search for lower electronic states (14 atoms): 77 s on 8 vCPUs (Intel Xeon).", "optB88-vdW single point of a molecule in the DFT code, with a search for lower electronic states (14 atoms): 55 s on 8 vCPUs (Intel Xeon).", "HSE06-D3(BJ) single point of a molecule in the DFT code, with a search for lower electronic states (14 atoms): 70 s on 8 vCPUs (Intel Xeon).", "ωB97M-V single point of a molecule in the DFT code, with a search for lower electronic states (14 atoms): 246 s on 8 vCPUs (Intel Xeon).", "rev-vdW-DF2 single points on 4 structures in the DFT code, with a search for lower electronic states (141 atoms): 288 s on 16 vCPUs (Intel Xeon).", "optB88-vdW single points on 4 structures in the DFT code, with a search for lower electronic states (141 atoms): 250 s on 16 vCPUs (AMD EPYC).", "HSE06-D3(BJ) single points on 4 structures in the DFT code, with a search for lower electronic states (141 atoms): 945 s on 16 vCPUs (AMD EPYC).", "ωB97M-V single points on 4 structures in the DFT code, with a search for lower electronic states (141 atoms): 2,642 s on 16 vCPUs (AMD EPYC).", "HSE06-D3(BJ) single point, with a search for lower electronic states (101 atoms): 13 s on one H200.", "ωB97M-V single point, with a search for lower electronic states (101 atoms): 31 s on one H200.", "rev-vdW-DF2 single points on 3 structures in the DFT code, with a search for lower electronic states (141 atoms): 578 s on 16 vCPUs (Intel Xeon).", "optB88-vdW single points on 3 structures in the DFT code, with a search for lower electronic states (141 atoms): 212 s on 16 vCPUs (Intel Xeon).", "HSE06-D3(BJ) single points on 3 structures in the DFT code, with a search for lower electronic states (141 atoms): 708 s on 16 vCPUs (AMD EPYC).", "ωB97M-V single points on 3 structures in the DFT code, with a search for lower electronic states (141 atoms): 2,709 s on 16 vCPUs (Intel Xeon).", "r²SCAN+rVV10 force constants by finite differences in the DFT code, 18 runs (40 to 141 atoms): 111 to 6,667 s each on 16 vCPUs (AMD EPYC, Intel Xeon).", "r²SCAN+rVV10 force constants by finite differences in the DFT code (14 atoms): 415 s on 8 vCPUs (AMD EPYC)."]}